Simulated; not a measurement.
{"formula": "K2LiVO4", "space_group": "Cmc2_1", "property": "band gap", "method": {"name": "HSE06, without phonons or spin–orbit coupling, but for the values that name the coupling", "program": "dft"}, "notes": ["Coordinates of k are in the reciprocal axes of the conventional cell."], "caution": "The crystal's structure or ground state is in some doubt; see the notes after the results.", "values": {"band_gap_eV": 5.6, "gap_type": "indirect, but nearly direct", "valence_top_at": "zone-boundary point k = (0, 1, 0)", "conduction_bottom_at": "zone-boundary point k = (0.5, 0.5, 0)", "least_direct_gap_eV": 5.63, "least_direct_gap_at": "zone-boundary point k = (0, 1, 0)", "band_gap_with_spin_orbit_eV": 5.6}, "structure": {"cell": {"a": 5.738, "b": 11.442, "c": 7.535}, "sites": [["K", "4a", 0, 0.0564, 0], ["K", "4a", 0, 0.4015, 0.1401], ["Li", "4a", 0, 0.1984, 0.4189], ["V", "4a", 0, 0.3157, 0.7032], ["O", "4a", 0, 0.1662, 0.6807], ["O", "4a", 0, 0.3665, 0.4898], ["O", "8b", 0.241, 0.3679, 0.8104]], "relaxed_in": "r²SCAN", "starting_structure": "a calculated one from the Open Quantum Materials Database"}, "ground_state": {"method": "r²SCAN", "program": "dft", "energy_above_hull_meV_per_atom": 10, "band_gap_eV": 4.35, "magnetic_order": "none"}, "notes_on_the_results": {"notes": ["Spin–orbit coupling doesn't change the gap in r²SCAN on this structure, and so is taken not to change HSE06's.", "The remaining notes are on the crystal's structure and ground state.", "The crystal lies 10 meV per atom above another structure of this formula, a measured one (COD 1540260) in space group C2/m."], "on_the_method": {"known_error": "In our tests on 35 oxides of early transition metals to which it gave over 4 eV, HSE06's gap was always wider than the measured one, mostly an edge of absorption, by 1.0 eV on average."}}, "run_times": {"this_property": ["HSE06 single point with band energies (16 atoms, 32 k-points, bands at 2 k-points): 15 s on 16 vCPUs (Intel Xeon).", "r²SCAN+SOC single point with band energies (16 atoms, 45 k-points, with a search for the band edges over many further k-points): 54 s on 16 vCPUs (Intel Xeon).", "Together these used 18 vCPU-minutes.", "Of these, the runs added for a study of the band edges with spin–orbit coupling (methods run: r²SCAN+SOC) used 14 vCPU-minutes.", "A calculation may also rest on runs that weren't added for it."]}}